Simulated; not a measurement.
{"formula": "ZrSn2Cl8", "space_group": "C2/m", "property": "effective masses", "method": {"name": "r²SCAN+rVV10 without spin–orbit coupling or phonons, as the bare bands' conductivity masses, averaged over each edge's carriers at 300 K", "program": "The DFT code and BoltzTraP2 26.3.1", "known_error": "In our tests against HSE06 with spin–orbit coupling, r²SCAN's mean masses were 8% off for the electrons of 12 semiconductors and 13% off for the holes of nine, which were mostly too light."}, "notes": ["The layers lie in the bc plane.", "A carrier's mass is the harmonic mean over directions.", "The distance to the next band is the least at one k-point, among the states within 0.1 eV of the edge.", "Coordinates of k are in the reciprocal axes of the conventional cell.", "The remaining notes are on the crystal's structure and ground state.", "The gap of a halide in r²SCAN+rVV10 is typically 25 to 35% too narrow, by our tests."], "structure": {"cell": {"a": 11.725, "b": 8.885, "c": 6.185, "beta": 109.41}, "sites": [["Zr", "2a", 0, 0, 0], ["Sn", "4i", 0.3441, 0, 0.5725], ["Cl", "4i", 0.1208, 0, 0.7522], ["Cl", "4i", 0.4166, 0, 0.211], ["Cl", "8j", 0.1403, 0.1937, 0.243]], "relaxed_in": "r²SCAN+rVV10", "starting_structure": "a calculated one from the Alexandria database"}, "values": {"electron_mass_mₑ": 1.2, "electron_masses_by_direction_mₑ": {"at 27° from [101]": 0.54, "at 9° from [10−1]": 3.5, "along b": 3.8}, "electron_mass_within_layers_mₑ": 1.7, "electron_density_of_states_mass_mₑ": 2.5, "effective_density_of_conduction_states_at_300_K_per_cm3": 1e+20, "conduction_bottom_at": "zone-boundary point k = (1, 0, −0.5)", "distance_to_the_next_conduction_band_eV": 0.43, "hole_mass_mₑ": 1.3, "hole_masses_by_direction_mₑ": {"along b": 1.1, "at 7° from the normal to the bc plane": 1.1, "at 7° from c": 2.3}, "hole_mass_within_layers_mₑ": 1.4, "hole_density_of_states_mass_mₑ": 2.4, "effective_density_of_valence_states_at_300_K_per_cm3": 9.1e+19, "valence_top_at": "zone-boundary point k = (0.5, 0.5, −0.5)", "distance_to_the_next_valence_band_eV": 0.36}, "ground_state": {"method": "r²SCAN+rVV10", "program": "dft", "energy_above_hull_meV_per_atom": 34, "magnetic_order": "none"}, "run_times": {"this_property": ["r²SCAN+rVV10 single point with band energies, 6 runs (11 atoms, 30 k-points): from 8 s (bands at 54 k-points) to 18 s (bands at 320 k-points) on 16 vCPUs (Intel Xeon), summing to 75 s.", "r²SCAN+rVV10 single point with band energies (11 atoms, 30 k-points, bands at 1 k-point): 9 s on 4 vCPUs (Intel Xeon).", "BoltzTraP2, band interpolation and Boltzmann transport (11 atoms, 3 bands, 716 irreducible k-points): 29 s on 4 vCPUs (AMD EPYC).", "Together these used 23 vCPU-minutes."]}}